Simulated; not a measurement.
{"formula": "Sr3Sc4O9", "space_group": "R3", "property": "surface energy and band edges", "of": {"face": "(1 0 -1 4)", "terminations": ["O, with Sr at 0.11 Å beneath it as cut", "Sc, with 2 O at 0.32 Å, SrO at 0.79 Å, Sc at 0.92 Å, O at 1.18 Å, O at 1.63 Å, Sc at 1.88 Å, SrO at 2.05 Å, 2 O at 2.50 Å, Sc at 2.81 Å and Sr at 3.18 Å beneath it as cut"]}, "method": {"name": "r²SCAN on a slab, with HSE06 for the band edges that are marked so", "program": "dft", "known_error": "We haven't tested such a face's values against measurement."}, "notes": ["Those differ slightly, which adds to the error of any difference between the runs, and can by itself fail a check.", "The slab's two sides differ, so its energy and stress are their means, and any pair of numbers is in the order of the terminations.", "The slab is bare and stoichiometric. A learned potential (PET-OMat) chose its cut and starting positions, from which r²SCAN relaxed it, with its middle held. A reconstruction may have been missed.", "The remaining notes are on the crystal's structure and ground state.", "The gap in r²SCAN is typically 20 to 30% too narrow, by our tests."], "caution": "Some of these results are doubtful; see the notes after them.", "structure": {"cell": {"a": 5.671, "c": 23.6}, "sites": [["Sr", "3a", 0, 0, 0], ["Sr", "3a", 0, 0, 0.1686], ["Sr", "3a", 0, 0, 0.5774], ["Sc", "3a", 0, 0, 0.3029], ["Sc", "3a", 0, 0, 0.4276], ["Sc", "3a", 0, 0, 0.7415], ["Sc", "3a", 0, 0, 0.8669], ["O", "9b", 0.0127, 0.5733, 0.0294], ["O", "9b", 0.1068, 0.3347, 0.9182], ["O", "9b", 0.1151, 0.7735, 0.4763]], "relaxed_in": "r²SCAN", "starting_structure": "a calculated one from the Alexandria database", "slab": {"atoms": 80, "thickness_A": 18.9, "surface_cell": {"a": 5.67, "b": 10.24, "gamma": 90.0}}}, "values": {"mean_surface_energy_J_per_m2": 1.35, "ionisation_energy_eV": null, "electron_affinity_eV": null, "mean_tensile_surface_stress_averaged_over_directions_N_per_m": 0.8, "outer_atoms_move_out_from_slab_middle_A": [{"O": 0.17}, {"Sc": -0.08}]}, "ground_state": {"method": "r²SCAN", "program": "dft", "energy_above_hull_meV_per_atom": 39, "magnetic_order": "none"}, "notes_on_the_results": {"notes": ["Once relaxed, the slab seems to have an electric field inside, which tilts its levels from one face to the other. So its levels are unreliable, and aren't given as values.", "The cut breaks 12.1 Sc–O (2.07 to 2.29 Å) and 6.9 Sr–O (2.50 to 2.59 Å) bonds per nm², besides 10.3 Sr–O (3.18 to 3.30 Å) contacts, for the two new faces together.", "Another cut of this face, which the learned potential puts about as low or lower, wasn't calculated to the end or failed a check."]}, "run_times": {"this_property": ["The learned potential PET-OMat, first guess at the structure, which DFT may not use (16 atoms): 7 s on 4 vCPUs (Intel Xeon).", "The learned potential PET-OMat, screening and relaxations of candidate slabs, 6 runs (at most 128 atoms): from 2.1 min (1 face) to 7.5 min (14 faces) on 16 vCPUs, summing to 22 min.", "r²SCAN single point, 22 runs: from 14 s (32 atoms, 32 k-points) to 12 min (144 atoms, 30 k-points, cell with vacuum) on 16 vCPUs (AMD EPYC), summing to 53 min.", "r²SCAN single point, 6 runs (16 atoms): from 12 s (4×4×4 k-mesh) to 25 s (64 k-points) on 4 vCPUs, summing to 2.1 min.", "r²SCAN single point (192 atoms, 25 k-points, cell with vacuum): 9.1 min on 32 vCPUs (AMD EPYC).", "r²SCAN single point, 2 runs (48 atoms, cell with vacuum): 28 s (16 k-points) and 97 s (100 k-points) on 16 vCPUs (AMD EPYC).", "r²SCAN relaxation in a fixed cell, 4 runs (6 k-points, cell with vacuum): from 49 s (48 atoms, 7 steps) to 78 s (80 atoms, 8 steps) on 16 vCPUs (AMD EPYC), summing to 4.2 min.", "r²SCAN single point with band energies, 2 runs (80 atoms, 8 k-points, bands at 22 k-points, cell with vacuum): 2.0 to 2.5 min each on 16 vCPUs (AMD EPYC).", "r²SCAN single point with band energies, 2 runs (16 atoms, bands at 1 k-point): 7 s (25 k-points) and 9 s (32 k-points) on 4 vCPUs (AMD EPYC).", "HSE06 single point with band energies (16 atoms, 25 k-points, bands at 4 k-points): 15 s on 16 vCPUs (AMD EPYC).", "HSE06 single point (48 atoms, 6 k-points, cell with vacuum): 13 min on 16 vCPUs (AMD EPYC).", "Together these used 31 vCPU-hours.", "These runs were for 10 cuts of its faces together."]}}